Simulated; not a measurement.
{"formula": "BaEr2ZnO5", "space_group": "Pnma", "property": "the electronic and static permittivities, Born charges and optical vibrations at Γ", "method": {"name": "the dielectric response, starting from the crystal as relaxed in HSEsol", "program": "our DFT code", "run_in": "HSEsol", "as_run": ["Our DFT code calculated the response to a field and the vibrations at Γ by perturbation theory in HSEsol, for the relaxed crystal. The force constants come from a coarser k-mesh than usual, and are corrected by the change that r²SCAN shows between the two."], "by_quantity": ["birefringence: HSEsol, of the electrons alone, at long wavelengths; in size", "refractive index: HSEsol, of the electrons alone, at long wavelengths"], "in_general": "Perturbation theory gives the electronic permittivity and, except in most magnets, the Born charges. Where it can't take the ground state's functional, another stands in. Harmonic vibrations give the ions' part. Against measurements, r²SCAN's electronic permittivity was typically 5% off (HSE06's 2%), at worst 31% high or 66% low, and the top frequency 3%. Across 120 crystals, r²SCAN's static permittivity was typically 4% off below 20, and 21% above. Our DFT code gives the electrons' response and force constants. A repeat uses VASP. Our own scripts take slopes where runs give only forces or Berry phases, impose symmetry and sum rules, find the modes, and apply Gonze and Lee's formulas.", "caveats": ["Our PAW files hold the 4f electrons of Er in the core, as those of a trivalent ion, so its 4f moments and levels are left out unless a method treats that shell by name."]}, "notes": ["Our DFT code calculated the response to a field and the vibrations at Γ by perturbation theory in HSEsol, for the relaxed crystal. The force constants come from a coarser k-mesh than usual, and are corrected by the change that r²SCAN shows between the two."], "structure": {"cell": {"a": 12.104, "b": 5.606, "c": 6.939}, "sites": [["Ba", "4c", 0.1007, 0.25, 0.0777], ["Er", "4c", 0.2079, 0.25, 0.6211], ["Er", "4c", 0.4256, 0.25, 0.9007], ["Zn", "4c", 0.3493, 0.25, 0.3095], ["O", "4c", 0.3989, 0.25, 0.5773], ["O", "8d", 0.0658, 0.5014, 0.6645], ["O", "8d", 0.2247, 0.0003, 0.3603]], "relaxed_in": "HSEsol", "starting_structure": "a measured one from the Crystallography Open Database"}, "values": {"electronic_permittivity": 4.01, "static_permittivity": 17.7, "refractive_index": 2.001, "birefringence": 0.014, "lowest_optical_vibration_at_Γ_in_cm⁻¹": 56, "highest_vibration_at_Γ_without_the_longitudinal_shift_in_cm⁻¹": 637, "highest_vibration_at_Γ_with_the_longitudinal_shift_in_cm⁻¹": 637}, "notes_on_the_results": {"notes": ["Electronic permittivity ε∞, with the ions held: 4.03 along a, 4.01 along b and 3.98 along c, with a mean of 4.01. Well below the gap and above the vibrations, the mean gives a refractive index of 2.001, and the birefringence is 0.014.", "Born charges in e, as means over directions, with their range over an element's sites: Ba +2.78, Er +3.66 to +3.76, Zn +2.07, O −2.48 to −2.41.", "Static permittivity, with the ions free and the cell held: 16.8 along a, 19.0 along b and 17.4 along c, with a mean of 17.7. Of the 13.7 that the ions add to the mean, 1.77 comes from the vibration at 309 cm⁻¹ (kinetic energy 79% O and 15% Zn), 1.75 from that at 231 cm⁻¹ (90% O) and 1.74 from that at 287 cm⁻¹ (79% O and 12% Er). The lowest vibration that adds 0.1 or more is at 75 cm⁻¹ (72% Ba and 24% Er), and adds 0.15. The polar vibrations' mean frequency, weighted by what each adds and taken over inverse squares, is 168 cm⁻¹.", "Optical vibrations at Γ, without the longitudinal shift, run from 56 to 637 cm⁻¹, and number 105. The lowest one's kinetic energy is 53% Er, 21% Ba and 17% O, and the highest one's 99% O. With the field that a long polar wave brings, the polar vibrations reach 635 cm⁻¹ at most, so the highest frequency is still the 637 of one that isn't polar."]}, "run_times": {"this_calculation": ["Our DFT code, HSEsol DFPT Γ-point phonons with their ground state (36 atoms, 8 k-points): 54 min on 16 vCPUs (AMD EPYC).", "Our DFT code, r²SCAN DFPT Γ-point phonons with their ground state, 2 runs (36 atoms): 4.6 min (8 k-points) and 8.4 min (24 k-points) on 16 vCPUs (AMD EPYC).", "Our DFT code, HSEsol single point (36 atoms, 8 k-points): 2.0 min on 16 vCPUs (Intel Xeon).", "Our DFT code, HSEsol DFPT permittivity and Born charges with their ground state (36 atoms, 8 k-points): 8.7 min on 16 vCPUs (AMD EPYC).", "Together these used 21 vCPU-hours."]}}